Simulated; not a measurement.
{"material": "P-3m1 Ca(OH)₂(0001) on Fm-3m CoSi₂(111)", "what": "A dielectric film's permittivity, and the inverse capacitance of its ideal interface, calculated in r²SCAN+rVV10", "check_against_measurements": "The interface capacitance from this method failed its check against measurements, so it is only an ideal, abrupt interface's and shouldn't be taken for a real device's. On six measured capacitors it did worse than guessing, being about 60 m²/F too low for two of amorphous Al₂O₃, for which sapphire stood in, and from 7 too low to 9 too high for the others. The permittivities were far better than guessing, but also missed the bars that were set beforehand: the static one through a few crystals with soft modes, and the electronic one narrowly.", "cell": {"method": "Both lattices are from r²SCAN+rVV10 in VASP, and the electrode is strained to fit the film. This is the pair's smallest fit, whose faces needn't be those that would grow. The learned potential PET-MAD, with D3's dispersion, relaxed 32 placings and chose the endings and how the two lie. r²SCAN+rVV10 in our DFT code then relaxed the stack to 0.01 eV/Å, within any symmetry that it nearly had, and with the electrode's last 3 Å held where that potential left it. The DFT runs have no spin. It wasn't searched for unstable modes, and nothing tests whether the two would react.", "film": {"bulk_lattice_lengths_A": [3.573, 3.573, 4.729], "atoms": 25, "thickness_between_outer_atoms_A": 23.2, "plane_at_the_interface_before_relaxing": "1 H"}, "electrode": {"bulk_lattice_lengths_A": [5.308, 5.308, 5.308], "atoms": 12, "thickness_between_outer_atoms_A": 11.3, "plane_at_the_interface_before_relaxing": "1 Si", "strain_in_the_plane": "−4.8% and −4.8%"}, "shortest_distance_across": "2.84 Å, from the electrode's Si to the film's H"}, "definitions": "The permittivity is along the film's normal. For a film of thickness t, 1/C per area is t/(ε ε₀) plus this one interface's inverse capacitance, and a capacitor's other interface adds its own. t counts from where the film would begin if all its atoms had the density of its middle, and each Å by which that plane is moved into the film adds 11.29/ε m²/F. A negative value only means that the film acts thinner than t. The added oxide thickness is the same quantity in Å of SiO₂. The electrode's imperfect screening is included. A small part of that, the Fermi level's rise within its bands, was worked out from its levels outside the program. Here t counts from 1.65 Å above the electrode's highest atom. Our DFT code's own output counts t from the input's dielectric_boundary, midway between the two sides, and lacks that small part, so it prints another value.", "with_relaxed_ions": {"method": "r²SCAN+rVV10, on 8×8 k-points with 0.15 eV of Gaussian smearing. A charged sheet over the film draws in 3×10¹² electrons per cm², and the values come from a straight line through the potential's change in the film. The ions relax in its field, at 0 K, with the film free along its normal and in shear but clamped in its plane. Constant forces cancel those that the first relaxation left.", "program": "Our DFT code (PAW, 500 eV)", "known_error": "The permittivity was a median of 4% from measurements at room temperature, on 39 crystals, but four of the five measured above 30 came out 18 to 110% too high. The inverse capacitance failed its check, and in trials on about 40 stacks a thicker film, a tighter relaxation or an electrode's finer k-mesh moved it by up to 0.8 m²/F, but for one that then fell into another structure.", "errors_from_the_lines_bend_and_any_leak_alone": {"permittivity": 0.003, "inverse_capacitance_m2_per_F": 0.03}, "static_permittivity": 4.3, "inverse_interface_capacitance_m2_per_F": 2.1, "added_oxide_thickness_A": 0.7}, "with_frozen_ions": {"method": "r²SCAN+rVV10, on 8×8 k-points with 0.15 eV of Gaussian smearing. A charged sheet over the film draws in 3×10¹² electrons per cm², and the values come from a straight line through the potential's change in the film. The ions are frozen.", "program": "Our DFT code (PAW, 500 eV)", "known_error": "The permittivity was 5% too high on average, against 36 measured crystals. This inverse capacitance wasn't compared with measurements. A k-mesh twice as fine moved it by up to 0.3 m²/F on ten electrodes. VASP repeated it within 0.5 on five of the six stacks that had a value in both codes.", "errors_from_the_lines_bend_and_any_leak_alone": {"permittivity": 0.0005, "inverse_capacitance_m2_per_F": 0.01}, "electronic_permittivity": 2.49, "inverse_interface_capacitance_m2_per_F": 4.3, "added_oxide_thickness_A": 1.5}, "bulk_crystal": {"method": "The dielectric response of the film's bulk crystal in r²SCAN+rVV10, along the film's normal, at 0 K and in a fixed cell", "program": "our DFT code", "known_error": "Against measurements, the electronic value was 5% too high on average (41 crystals). The static one was a median of 5% off (43), but up to 60% too high where a mode is soft, and over three times too high in rutile.", "warnings": ["Some of these results are doubtful; see the notes after them."], "pressure_at_this_lattice_GPa": 0.1, "static_permittivity": 4.34, "electronic_permittivity": 2.49, "notes_on_the_results": {"warnings": ["The static dielectric tensor may be off by 0.2% because a polar mode is soft. Rerun with .accuracy('high') and without any SCF tolerance, then compare the two tensors."]}}, "structure": {"about": "As relaxed above. The first 25 atoms are the film's.", "cell_in_the_plane_A": [[3.573, 0.0], [-1.786, 3.094]], "symbols": "H O Ca O H H O Ca O H H O Ca O H H O Ca O H H O Ca O H Si Co Si Si Co Si Si Co Si Si Co Si", "positions_A": "1.79 1.03 42.43; 1.79 1.03 41.47; -1.78 3.09 40.34; 0.00 2.06 39.19; 0.00 2.06 38.23; 1.79 1.03 37.68; 1.79 1.03 36.71; 0.00 -0.01 35.57; 0.00 2.06 34.43; 0.00 2.06 33.47; 1.79 1.03 32.92; 1.79 1.03 31.96; 0.00 -0.01 30.81; 0.00 2.06 29.67; 0.00 2.06 28.71; 1.79 1.03 28.16; 1.79 1.03 27.20; 0.00 -0.01 26.06; 0.00 2.06 24.92; 0.00 2.06 23.95; 1.79 1.03 23.41; 1.79 1.03 22.44; 0.00 -0.01 21.30; 0.00 2.06 20.18; 0.00 2.06 19.22; 0.00 2.06 6.00; -1.78 3.09 6.72; 1.79 1.03 7.61; -1.78 3.09 9.04; 1.79 1.03 9.96; 0.00 2.06 10.90; 1.79 1.03 12.29; 0.00 2.06 13.23; -1.78 3.09 14.15; 0.00 2.06 15.56; -1.78 3.09 16.49; 1.79 1.03 17.27"}, "run_times": ["structure search with the learned potential PET-MAD and D3 (37 atoms): 128 s on 16 vCPUs (AMD EPYC).", "r²SCAN+rVV10 relaxation of the stack in our DFT code (37 atoms): 31 s on 16 vCPUs (AMD EPYC).", "r²SCAN+rVV10 gating of the stack with frozen ions in our DFT code (37 atoms): 47 s on 16 vCPUs (AMD EPYC).", "r²SCAN+rVV10 gating of the stack with relaxed ions in our DFT code (37 atoms): 127 s on 16 vCPUs (AMD EPYC).", "r²SCAN+rVV10 dielectric response of the bulk crystal in our DFT code (5 atoms): 19 s on 16 vCPUs (AMD EPYC)."]}